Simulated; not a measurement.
{"formula": "Zr6TiAl5", "space_group": "Immm", "property": "relaxed structure and formation energy", "method": {"name": "r²SCAN", "program": "dft", "known_error": "On alloys and other crystals with few anions or none in our tests, it missed measured formation enthalpies by 0.05 eV per atom and volumes by 1.5% on average. Its competing phases and elements may have used any of our builds. Put on one zero, their energies agreed within 0.13 meV per atom in nine of ten, but about one magnetic run in fifty ended in another state."}, "notes": ["A learned potential took the relaxation's first steps, and DFT finished it. No distortion of lower symmetry was looked for, except any that an order of spins or orbitals brings, so the crystal may be unstable against one.", "The hull is built from a list of measured and predicted phases of these elements, in the same method. Most of those were relaxed by a learned potential and then loosely by DFT, which in a few left the potential's cell as it was.", "In our tests the cohesive energies of 22 transition metals missed by 0.4 eV per atom on average, and a compound carries its elements' errors in proportion.", "The states at the Fermi level are averaged over about 0.1 eV.", "A label such as Zr1 counts that element's sites, in the structure's order.", "The formation energy is relative to ω-Zr (lower in r²SCAN than its usual form), ω-Ti (lower in r²SCAN than its usual form) and fcc Al.", "Our list of phases has no other structure of this formula, so none was compared.", "r²SCAN can give a metal moments that are too large, or that the real one lacks, and can choose the wrong order."], "structure": {"cell": {"a": 4.32, "b": 8.155, "c": 13.247}, "sites": [["Zr", "4g", 0, 0.2481, 0], ["Zr", "8l", 0, 0.2504, 0.3322], ["Ti", "2b", 0, 0.5, 0.5], ["Al", "2c", 0.5, 0.5, 0], ["Al", "4i", 0, 0, 0.1631], ["Al", "4j", 0.5, 0, 0.3327]], "relaxed_in": "r²SCAN", "before_relaxation": {"source": "a calculated one from the Alexandria database", "space_group": "Immm", "cell": {"a": 4.319, "b": 8.199, "c": 13.213}, "sites": [["Zr", "4g", 0, 0.2479, 0], ["Zr", "8l", 0, 0.2505, 0.3328], ["Ti", "2b", 0, 0.5, 0.5], ["Al", "2c", 0.5, 0.5, 0], ["Al", "4i", 0, 0, 0.1632], ["Al", "4j", 0.5, 0, 0.3329]]}}, "values": {"formation_energy_eV_per_atom": -0.401, "energy_above_hull_meV_per_atom": 91, "cohesive_energy_eV_per_atom": 5.13, "band_gap_eV": 0.0, "states_at_fermi_level_per_eV_per_atom": 0.69, "unenhanced_sommerfeld_coefficient_mJ_per_K2_per_mol_of_atoms": 1.62, "density_g_per_cm3": 5.2, "volume_Å3_per_atom": 19.45, "magnetic_order": "antiferromagnetic", "kind_of_order_is_decided_in_this_method": true, "net_moment_μB_per_formula_unit": 0.0, "dimensions_of_bonding": 3, "is_polar": false, "nearest_neighbours_Å": {"Zr–Al": 2.96, "Zr–Ti": 2.96}, "neighbours": {"Zr1": "2 Ti at 2.96 Å, 6 Al (2 at 2.96, 2 at 2.98 and 2 at 3.02 Å) and 4 Zr at 3.10 Å [cuboctahedron]", "Zr2": "7 Al at 2.97 to 3.03 Å, 1 Ti at 3.01 Å and 4 Zr (2 at 3.07 and 2 at 3.10 Å) [cuboctahedron]", "Ti": "8 Zr (4 at 2.96 and 4 at 3.01 Å) and 4 Al at 3.05 Å [cuboctahedron]", "Al1": "8 Zr (4 at 2.98 and 4 at 3.02 Å) and 4 Al at 3.09 Å [cuboctahedron]", "Al2": "8 Zr (2 at 2.96, 4 at 2.97 and 2 at 3.03 Å), 2 Ti at 3.05 Å and 2 Al at 3.12 Å [cuboctahedron]", "Al3": "8 Zr (4 at 2.97, 2 at 2.99 and 2 at 3.02 Å) and 4 Al (2 at 3.09 and 2 at 3.12 Å) [cuboctahedron]"}, "lowest_mixture_of_other_formulas": [{"formula": "Zr4Al3", "space_group": "P6/mmm", "share_of_atoms": 0.817, "formation_energy_eV_per_atom": -0.512, "structure_is_from": "the Materials Project"}, {"formula": "Ti3Al", "space_group": "P6_3/mmc", "share_of_atoms": 0.111, "formation_energy_eV_per_atom": -0.296, "structure_is_from": "the Materials Project"}, {"formula": "Zr6Al7", "space_group": "R-3m", "share_of_atoms": 0.072, "formation_energy_eV_per_atom": -0.558, "structure_is_by_analogy": true}], "energy_above_that_mixture_meV_per_atom": 91}, "run_times": {"relaxation_and_ground_state": ["The learned potential PET-MAD, first guess at the structure, which DFT may not use (12 atoms): 11 s on 4 vCPUs (Intel Xeon).", "r²SCAN single point, 4 runs (12 atoms): from 8 s (135 k-points, light settings) to 19 s (48 k-points, spin-polarised) on 4 vCPUs, summing to 62 s.", "r²SCAN single point, 8 runs (spin-polarised): from 8 s (12 atoms, 192 k-points, light settings) to 42 s (24 atoms, 192 k-points) on 16 vCPUs, summing to 2.7 min.", "r²SCAN relaxation (12 atoms, 189 k-points, spin-polarised, 5 steps): 16 s on 16 vCPUs (AMD EPYC).", "r²SCAN single point with band energies (24 atoms, 192 k-points, bands at 150 k-points, spin-polarised): 84 s on 16 vCPUs (AMD EPYC).", "Together these used 74 vCPU-minutes."]}}